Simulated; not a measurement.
{"formula": "KInGa2Cl8", "space_group": "P-3m1", "property": "band gap", "method": {"name": "HSE06, without phonons or spin–orbit coupling, but for the values that name the coupling", "program": "dft"}, "structure": {"cell": {"a": 7.087, "c": 9.698}, "sites": [["K", "1a", 0, 0, 0], ["In", "1b", 0, 0, 0.5], ["Ga", "2d", "1/3", "2/3", 0.3234], ["Cl", "2d", "1/3", "2/3", 0.5455], ["Cl", "6i", 0.167, 0.833, 0.2417]], "relaxed_in": "r²SCAN+rVV10", "starting_structure": "a calculated one from the Alexandria database"}, "values": {"band_gap_eV": 4.55, "gap_type": "indirect", "valence_top_at": "H", "conduction_bottom_at": "A", "least_direct_gap_eV": 4.91, "least_direct_gap_at": "A", "band_gap_with_spin_orbit_eV": 4.54}, "ground_state": {"method": "r²SCAN+rVV10", "program": "dft", "energy_above_hull_meV_per_atom": 58, "band_gap_eV": 3.92, "magnetic_order": "none"}, "notes_on_the_results": {"notes": ["The gap with spin–orbit coupling is HSE06's, less the 0.01 eV that the coupling takes from the gap in r²SCAN on this structure."], "on_the_method": {"known_error": "In our tests on ten ionic halides to which it gave 4 to 6 eV, HSE06 was 1.1 to 2.6 eV narrower than the measured band gap."}}, "run_times": {"this_property": ["HSE06 single point with band energies (12 atoms, 18 k-points, bands at 2 k-points): 19 s on 16 vCPUs (Intel Xeon).", "r²SCAN single point, 2 runs (12 atoms): 10 s (36 k-points) and 18 s (108 k-points) on 4 vCPUs (Intel Xeon).", "r²SCAN single point with band energies, 2 runs (12 atoms, 36 k-points): 12 s (bands at 12 k-points) and 21 s (bands at 25 k-points) on 4 vCPUs (Intel Xeon).", "r²SCAN+SOC single point with band energies (12 atoms, 36 k-points, with a search for the band edges over many further k-points): 19 s on 16 vCPUs (Intel Xeon).", "Together these used 14 vCPU-minutes.", "Of these, the runs added for a study of the band edges with spin–orbit coupling (methods run: r²SCAN, r²SCAN+SOC) used 9.1 vCPU-minutes.", "A calculation may also rest on runs that weren't added for it."]}}